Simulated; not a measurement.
{"formula": "Mg4NiPt5", "space_group": "P4/mmm", "property": "magnetocrystalline anisotropy and orbital moments", "method": {"name": "r²SCAN with spin–orbit coupling, in the projected form, by second variation, summed by tetrahedra", "program": "dft", "known_error": "On 20 ferromagnetic metals in our tests, given their measured structures and orders, it had the measured easy direction for 16 and the anisotropy constant within a factor of two for 10, but another order can reverse its sign. r²SCAN has no unique form for spins that can tilt. On 60 random magnets with small cells, in the DFT code but with smearing, older PAW data and coarser k-meshes, the spin–orbit part in its multicollinear form, which we trust less, differed from the projected form's by a median of 21%, and had the other sign for 6. In the projected form, second variation came within 10% of self-consistent runs for 56 of the 58 of those that had both."}, "notes": ["These values belong to the calculated collinear order, which may well not be the real one, and another order would have others.", "With so heavy an element, second variation can be a third off a self-consistent result.", "The anisotropy is for 0 K, and includes the dipolar energy. We haven't tested the orbital moments against measurements.", "An element's sites are numbered as they come in the structure.", "The remaining notes are on the crystal's structure and ground state.", "r²SCAN can give a metal moments that are too large, or that the real one lacks, and can choose the wrong order."], "caution": "The crystal's structure or ground state is in some doubt; see the notes after the results.", "values": {"anisotropy_constant_MJ_per_m3": -1.51, "anisotropy_energy_meV_per_magnetic_atom": -1.4, "easy_plane_at_right_angles_to": "c", "direction_is_clear_of_the_k_point_error": true, "spin_magnetisation_T": 0.11, "orbital_moments_μB": {"spins along c": {"Ni": 0.06, "Pt2": 0.069}, "spins along [110]": {"Ni": 0.074, "Pt2": 0.057}}}, "structure": {"cell": {"a": 2.925, "c": 17.526}, "sites": [["Mg", "2g", 0, 0, 0.1933], ["Mg", "2g", 0, 0, 0.3979], ["Ni", "1a", 0, 0, 0], ["Pt", "1d", 0.5, 0.5, 0.5], ["Pt", "2h", 0.5, 0.5, 0.0897], ["Pt", "2h", 0.5, 0.5, 0.2962]], "relaxed_in": "r²SCAN", "starting_structure": "a calculated one from the Alexandria database"}, "ground_state": {"method": "r²SCAN", "program": "dft", "energy_above_hull_meV_per_atom": 34, "magnetic_order": "ferromagnetic", "kind_of_order_is_decided_in_this_method": false}, "notes_on_the_results": {"notes": ["Spin–orbit coupling is added to the collinear state by second variation. In r²SCAN the spin moments within atomic spheres are Ni 1.06, Pt2 0.21 μB.", "The spins lie in the plane at right angles to c. Along c they cost 1.41 meV per magnetic atom more, so K = −1.51 MJ/m³, to within about 0.07 from the k-points and how they are summed.", "In meV per magnetic atom, the energy along [110] less that along c is made of −1.29 from spin–orbit coupling in second variation with smearing, −0.11 from removing the smearing and −0.01 from the dipolar fields between the atoms (without a sample's shape). Half the change in each element's spin–orbit energy is Mg +0.00, Ni +0.41, Pt −1.67. That splits what two elements cause together equally between them, and would add up to the first part if second order were exact.", "Orbital moments are means over a site's atoms, projected on orthogonalised (Löwdin) atomic orbitals, in second variation, and positive where parallel to the atom's spin.", "The anisotropy field 2|K|/M would be 35.1 T, but no field, magnetic hardness or energy product is given as a value where μ₀M is under 0.2 T.", "The dipolar part is summed over the spin density of the run without spin–orbit coupling. It leaves out each atom's field on itself, taking an atom to be all the points that lie nearest to it.", "In its projected form, r²SCAN sees the spin density only along the direction that is being tested, so a tilt of the spins away from that direction has no exchange field.", "By the DFT code's own check, the state without spin–orbit coupling may be unstable. No lower one was sought, and it could have another anisotropy.", "The finest k-mesh has 13,689 points. The directions' energies are summed on it by tetrahedra, which have no smearing but converge more slowly with the k-mesh. The density, the spin and orbital moments and the elements' shares have a Gaussian smearing of 0.1 eV. The PAW data and the cutoff, of 627 eV, are the defaults of the DFT code.", "The remaining notes are on the crystal's structure and ground state.", "The magnetic order is undecided, since the lowest states are too close to rank with confidence."]}, "run_times": {"this_property": ["r²SCAN single point (10 atoms, 507 k-points, spin-polarised): 53 s on 4 vCPUs (Intel Xeon).", "NumPy and SciPy, dipolar sum over the spin density: 9 s on 4 vCPUs (Intel Xeon).", "r²SCAN single point with force-theorem magnetic anisotropy, continued from the converged state, 2 runs (10 atoms, 507 k-points, spin-polarised): 7.7 min (4,056-point k-mesh for the non-self-consistent bands) and 13 min (13,689-point k-mesh for the non-self-consistent bands) on 4 vCPUs (Intel Xeon).", "Together these used 87 vCPU-minutes."]}}